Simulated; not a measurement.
{"material": "P4/mmm NbRu(101) on Fm-3m InTe(100)", "family": "joints between two conductors", "design": {"substrate": "InTe", "film": "NbRu", "fit": 1}, "method": "One abrupt interface between two stoichiometric slabs in vacuum, at 0 K, with the film strained to the substrate. Each crystal was relaxed beforehand in r²SCAN+rVV10 in VASP. The learned potential PET-MAD ranked its faces and endings, and with D3 chose the arrangement, and but for a ferromagnet set the film's thinning and inner displacements and each slab's far face, which DFT holds as they are. r²SCAN+rVV10 in our DFT code (PAW, 480 eV, dipole correction) relaxed up to 6 Å on each side of the interface, and the same atoms of each slab alone, for up to three pairs of endings. The values are those of the pair with the highest work of separation less what its two cuts cost in the potential.", "check_against_measurements": {"summary": "The works were compared with published values for 30 pairs. The 6 pairs of solid elements, whose values rest on estimated surface energies, were 0.27 J/m² off (root mean square), but the 24 of a metal on a carbide, nitride or boride, mostly measured as liquid drops and then raised by 28% (the median by which the solid metals' calculated surface energies exceed their liquids' measured surface tensions), were 1.3 J/m² too high on average, and their differences hardly beat predicting none (1.15 against 1.26 J/m²). The work functions of 41 faces, nearly all of elements, were 0.31 eV off, and 0.11 eV too low on average. Works between other compounds, and the distance, are unchecked. About a fifth of the library was added after this comparison: most of its magnets, ordered alloys and semimetals, every crystal of over 24 atoms, and those with Pr, Nd or a noble gas.", "properties": {"work of separation": {"bar": "missed, with an error in a change of 1.18 J/m², against a bar of 0.45 and 1.44 for predicting no change", "least_change_taken_as_resolved": "1.45 J/m²"}, "contact potential": {"bar": "missed, with an error in a change of 0.41 eV, against a bar of 0.30 and 0.82 for predicting no change", "least_change_taken_as_resolved": "0.45 eV"}}}, "warnings": ["Nothing tests whether the two crystals would react, or whether this interface could be grown. Other faces, endings or oxygen contents can give very different values."], "caution": "Some of these results are doubtful; see the notes after them.", "substrate": {"formula": "InTe", "space_group": "Fm-3m", "lattice_lengths_A": [6.197, 6.197, 6.197], "face": "(100)", "cells_in_the_ending": 1, "outer_planes_before_relaxing": "InTe, InTe at 3.1 Å", "bare_work_function_eV": 4.42}, "film": {"formula": "NbRu", "space_group": "P4/mmm", "lattice_lengths_A": [3.039, 3.039, 3.399], "face": "(101)", "cells_in_the_ending": 1, "outer_planes_before_relaxing": "NbRu, NbRu at 2.3 Å", "bare_work_function_eV": 4.49}, "fit": "4 cells of NbRu(101) on 3 of InTe(100), with [010] along [001], in 57.6 Å² and 72 atoms; the film is strained by +2.0% and +1.9% in the plane and −2.5% along its normal", "values": {"work_of_separation_J_per_m2": 2.41, "shortest_distance_across_A": 2.64, "contact_potential_eV": 0.06}, "standard_errors": {}, "definitions": {"work_of_separation_J_per_m2": "The energy to part the interface into two relaxed slabs, with the film still strained.", "shortest_distance_across_A": "The shortest distance between an atom of the substrate and one of the film.", "contact_potential_eV": "The film's work function less the substrate's, on the bare faces that join."}, "search": ["the learned potential PET-MAD, with D3's dispersion, relaxed 32 placings, and has a work of separation of 2.71 J/m² for this one", "InTe ends, before relaxing and in one cell of its face, in InTe, InTe at 3.1 Å", "NbRu ends, before relaxing and in one cell of its face, in NbRu, NbRu at 2.3 Å"], "other_endings": [], "bonding": "shortest distance across 2.64 Å (Ru–Te, the film's atom first); contacts within 1.17 times their covalent radii and 0.7 Å of both atoms' shortest: Ru–Te 6.9 per nm² at 2.64–2.74 Å, Nb–Te 10.4 per nm² at 2.82–2.94 Å, Ru–In 6.9 per nm² at 2.84–3.11 Å, Nb–In 10.4 per nm² at 2.92–3.12 Å", "structure": {"cell_A": [[4.382, 4.382, 0.0], [-8.765, 4.382, 0.0], [0.0, 0.0, 36.0]], "symbols": "In Te In Te In Te In Te In Te In Te In Te In Te In Te In Te In Te In Te Nb Ru Nb Ru Nb Ru Nb Ru Nb Ru Nb Ru Nb Ru Nb Ru Nb Ru Nb Ru Nb Ru Nb Ru Nb Ru Nb Ru Nb Ru Nb Ru Nb Ru Nb Ru Nb Ru Nb Ru Nb Ru Nb Ru Nb Ru Nb Ru", "substrate_atoms": 24, "positions_from_the_learned_potential_A": [[-2.19, 6.56, 6.85], [-4.38, 4.38, 6.57], [-4.38, 4.38, 9.68], [-2.19, 6.57, 9.87], [-2.06, 6.59, 12.92], [-4.3, 4.47, 12.95], [-4.11, 4.42, 15.81], [-2.18, 6.97, 16.07], [-6.58, 6.56, 6.85], [-4.38, 8.76, 6.57], [-4.38, 8.76, 9.68], [-6.57, 6.57, 9.87], [2.21, 2.32, 12.91], [-8.68, 4.46, 12.95], [0.03, 0.28, 15.8], [-6.18, 6.58, 16.06], [-2.19, 2.18, 6.85], [-0.0, 4.38, 6.57], [0.0, 4.38, 9.68], [-2.19, 2.19, 9.87], [-2.28, 2.1, 13.25], [-0.05, 4.32, 12.71], [1.46, 5.83, 16.17], [-0.73, 3.64, 16.37], [-3.72, 6.37, 29.43], [2.32, 2.5, 29.23], [3.4, 3.62, 27.21], [-4.81, 5.25, 27.25], [-3.77, 6.39, 24.99], [2.26, 2.56, 24.99], [3.33, 3.7, 22.69], [-4.91, 5.33, 22.89], [-4.12, 6.74, 20.53], [1.88, 2.97, 20.42], [2.94, 4.08, 18.24], [-5.22, 5.65, 18.48], [-0.43, 3.08, 29.43], [-3.16, 3.6, 29.23], [-2.08, 4.71, 27.21], [-1.52, 1.96, 27.25], [-0.48, 3.11, 24.99], [-3.22, 3.65, 24.99], [-2.22, 4.8, 22.7], [-1.53, 1.99, 22.92], [-0.78, 3.51, 20.73], [-3.64, 4.08, 20.44], [-2.46, 5.09, 18.17], [-1.93, 2.46, 18.66], [-5.91, 4.18, 29.43], [0.12, 0.31, 29.23], [1.2, 1.43, 27.21], [-2.62, 7.44, 27.25], [-5.96, 4.2, 24.99], [0.07, 0.37, 24.99], [1.14, 1.51, 22.69], [-2.71, 7.52, 22.89], [-6.32, 4.57, 20.54], [-0.29, 0.77, 20.44], [0.72, 1.92, 18.16], [-3.12, 7.93, 18.48], [1.76, 5.27, 29.43], [-0.97, 5.79, 29.23], [-4.27, 2.52, 27.21], [0.67, 4.16, 27.25], [1.71, 5.3, 24.99], [-1.03, 5.84, 24.99], [-4.41, 2.62, 22.69], [0.65, 4.18, 22.92], [1.41, 5.7, 20.73], [-1.46, 6.27, 20.41], [-4.67, 2.92, 18.25], [0.28, 4.69, 18.6]], "relaxed_positions_A": [[-2.19, 6.56, 6.85], [-4.38, 4.38, 6.57], [-4.38, 4.38, 9.68], [-2.19, 6.57, 9.87], [-2.09, 6.59, 12.92], [-4.33, 4.45, 13.02], [-4.13, 4.34, 15.86], [-2.26, 6.95, 16.18], [-6.58, 6.56, 6.85], [-4.38, 8.76, 6.57], [-4.38, 8.76, 9.68], [-6.57, 6.57, 9.87], [2.19, 2.31, 12.92], [-8.71, 4.47, 13.01], [-0.05, 0.26, 15.85], [-6.21, 6.52, 16.17], [-2.19, 2.18, 6.85], [-0.0, 4.38, 6.57], [0.0, 4.38, 9.68], [-2.19, 2.19, 9.87], [-2.27, 2.13, 13.32], [-0.02, 4.38, 12.82], [1.41, 5.78, 16.2], [-0.81, 3.56, 16.43], [-3.67, 6.3, 29.49], [2.36, 2.43, 29.29], [3.44, 3.55, 27.27], [-4.77, 5.18, 27.31], [-3.72, 6.32, 25.05], [2.3, 2.49, 25.05], [3.35, 3.65, 22.72], [-4.9, 5.3, 22.97], [-4.16, 6.74, 20.6], [1.8, 3.0, 20.44], [2.9, 4.06, 18.33], [-5.18, 5.55, 18.52], [-0.39, 3.01, 29.49], [-3.12, 3.53, 29.29], [-2.04, 4.64, 27.27], [-1.48, 1.9, 27.31], [-0.44, 3.04, 25.05], [-3.18, 3.58, 25.05], [-2.18, 4.76, 22.74], [-1.53, 1.96, 23.01], [-0.83, 3.51, 20.81], [-3.66, 4.07, 20.53], [-2.49, 5.09, 18.3], [-1.96, 2.48, 18.67], [-5.86, 4.11, 29.49], [0.17, 0.24, 29.29], [1.25, 1.36, 27.27], [-2.58, 7.37, 27.31], [-5.92, 4.13, 25.05], [0.11, 0.3, 25.05], [1.16, 1.46, 22.71], [-2.69, 7.47, 22.99], [-6.36, 4.54, 20.61], [-0.36, 0.78, 20.53], [0.72, 1.89, 18.29], [-3.24, 8.01, 18.5], [1.8, 5.2, 29.49], [-0.93, 5.72, 29.29], [-4.23, 2.45, 27.27], [0.71, 4.09, 27.31], [1.75, 5.23, 25.05], [-0.99, 5.78, 25.05], [-4.38, 2.57, 22.75], [0.67, 4.14, 23.01], [1.36, 5.7, 20.83], [-1.49, 6.28, 20.45], [-4.7, 2.89, 18.33], [0.25, 4.7, 18.56]], "largest_force_eV_per_A": 0.034}, "notes_on_the_results": {"warnings": ["The interface has rearranged, moving an atom of In in InTe by 2.0 Å. The work includes that, and another search could end elsewhere."]}, "run_times": ["structure search with the learned potential PET-MAD and D3 (72 atoms): 142 s on 16 vCPUs (AMD EPYC).", "r²SCAN+rVV10 relaxation of a slab in our DFT code, 3 runs (24 to 72 atoms): 24 to 216 s each on 16 vCPUs (AMD EPYC, Intel Xeon).", "r²SCAN+rVV10 single point of a slab in our DFT code, 3 runs (24 to 72 atoms): 19 to 143 s each on 16 vCPUs (AMD EPYC)."]}